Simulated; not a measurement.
{"property": "binding energies and charge levels of a defect pair", "host": "wurtzite AlN", "formula": "AlN", "space_group": "P6_3mc", "defect": "Hf on a site of Al next to Y on a site of Al", "symbol": "Hf_Al–Y_Al", "method": "The defects' values and the gaps are calculated by DFT, and not measured. The main ones are the hybrid HSE06's, with PBE0's and r²SCAN's beside them where those were obtained. The program is the DFT code, a plane-wave PAW code, at 420 eV, with one mean-value k-point in each supercell. In every functional the cell is held at r²SCAN's lattice, and the host's sites and the distances between them are r²SCAN's. At each charge r²SCAN relaxed many starts in the small cell (sites, bonds made or broken, spins and random moves), and the best of those in the main cell. HSE06 then relaxed the best few at the charges that might be stable, with further starts where a carrier might settle on one atom. PBE0, whose gap is wider, relaxed HSE06's lowest states again. Charged cells have Kumagai and Oba's correction (Phys. Rev. B 89, 195205), by our own code, with the static permittivity. Band edges are the perfect crystal's in the same functional, a hybrid's from a coarse mesh plus r²SCAN's change to a fine one, and they aren't shifted to the measured gap. As a check of the size, r²SCAN's lowest structures were relaxed again in the large cell. There is no spin–orbit coupling, dispersion term or vibrational energy. Each run's spin is collinear and fixed. Open shells with no net spin were tried only on dangling bonds in a covalent crystal, or where some moments had turned over by themselves. Holes on separate anions were mostly tried only with parallel spins, so their net spin is undecided.", "known_error": "Against 60 measured levels of pairs, most of them in Si and none a deep one in an oxide, this method's HSE06 missed by 0.09 eV on average and by at most 0.42, so close levels or spins may be in the wrong order, and 14 of the 60 came out metastable or at or beyond a band's edge. Against 18 measured binding energies HSE06 missed by 0.21 eV on average and by at most 0.74, nearly always binding too strongly. Other functionals' values weren't checked against measurements. Levels in wide-gap oxides and nitrides are probably less sure, since they move with the share of exact exchange. The large cell moved about 95% of r²SCAN's levels and bindings by 0.09 eV or less, though it tends to move a layered host's further. Searching 61 defects again, with three times the random moves, found a lower state in HSE06 for 5 of them, by 0.2 to 0.5 eV, and at 7 of 183 stable charges.", "definitions": "The two parts are nearest neighbours of their kinds of site, and an interstitial lies beside its partner or on an atom beside it. A binding energy is the separate parts' energy less the pair's, so it's positive where they attract. At a fixed charge the parts share it in the cheapest way that their counted states allow, which may leave a hole (h⁺) or an electron (e⁻) to the crystal. At a given Fermi level each has its own stable charge, and electrons come and go at that level. A neutral defect is the lowest of its neutral state and its charged ones with their carriers given to the crystal, at the band's edge or self-trapped. Each charge has the lowest sites, shape and spin that were found for it, so a level may join states on unlike sites. Levels are thermodynamic. Stable charges, structures and unlabelled values are HSE06's. A level at or just beyond an edge is of a localised state, and may lie inside the real gap, above all where HSE06's is too narrow. Another functional's values are for the same charges, from its own valence band, and may lie outside its own gap. They're left out where no such state was obtained in it, or its lowest isn't counted. A state isn't counted if a carrier has over 30% of its weight spread on the far half of the atoms, so shallow, hydrogen-like levels are missing, and such a donor or acceptor shows as charged across the gap. Nor is one in which the host breaks down at an extreme charge, by joining its anions with more holes than the parts bring or by further atoms leaving their sites, though most that have a milder charge's shape do count, as do most pairs with v_O at +2. Such states weren't searched in full. A state's energy is its cell's less the perfect cell's, with its electrons exchanged at the valence band's top and no reservoir for its atoms. Its nearest atoms are in Å from its middle. An atom's moment is the spin in its share of the cell, which can be a neighbour's dangling bond's. A small v is a vacancy.", "notes_with_values_in_HSE06_unless_they_name_another_method": ["Some of these results are doubtful; see the notes after them."], "band_gap_eV": {"HSE06": 5.6, "PBE0": 6.32, "r2SCAN": 4.88}, "binding_energies": {"at_fixed_charge": [{"reaction": "Hf_Al(+1) + Y_Al(0) → Hf_Al–Y_Al(+1)", "binding_eV": {"HSE06": 0.0, "PBE0": 0.0, "r2SCAN": 0.01, "r2SCAN_in_the_large_cell": 0.03}}, {"reaction": "Hf_Al(0) + Y_Al(0) → Hf_Al–Y_Al(0)", "binding_eV": {"HSE06": 0.41, "PBE0": 0.41, "r2SCAN": 0.39, "r2SCAN_in_the_large_cell": 0.43}}, {"reaction": "Hf_Al(-1) + Y_Al(0) → Hf_Al–Y_Al(-1)", "binding_eV": {"HSE06": 0.69, "PBE0": 0.68, "r2SCAN": 0.68, "r2SCAN_in_the_large_cell": 0.74}}], "by_fermi_level_in_HSE06": [{"fermi_level": "the valence band's top", "reaction": "Hf_Al(+1) + Y_Al(+1) + e⁻ → Hf_Al–Y_Al(+1)", "binding_eV": {"HSE06": -0.11}}, {"fermi_level": "mid-gap", "reaction": "Hf_Al(+1) + Y_Al(0) → Hf_Al–Y_Al(+1)", "binding_eV": {"HSE06": 0.0}}, {"fermi_level": "the conduction band's bottom", "reaction": "Hf_Al(-1) + Y_Al(0) → Hf_Al–Y_Al(-1)", "binding_eV": {"HSE06": 0.69}}], "between_neutral_defects_in_HSE06": {"binding_eV": {"HSE06": 0.41}, "with_their_carriers_in_the_crystal": []}, "further_apart_in_r2SCAN": {"charge": 1, "about": "Some pairings beyond nearest neighbours, on the nearest pair's kinds of site, each relaxed once at its spin, with no search. A negative energy means that it's bound more strongly.", "pairings": [{"sites_apart_Å": 4.37, "energy_above_the_nearest_pair_eV": {"r2SCAN": 0.0}}, {"sites_apart_Å": 4.37, "energy_above_the_nearest_pair_eV": {"r2SCAN": 0.01}}, {"sites_apart_Å": 4.37, "energy_above_the_nearest_pair_eV": {"r2SCAN": 0.02}}]}}, "stable_charges_in_HSE06": [1, 0, -1], "charge_transition_levels": [{"transition": "(+1/0)", "above_valence_band_eV": {"HSE06": 4.54, "PBE0": 4.91, "r2SCAN": 3.95, "r2SCAN_in_the_large_cell": 3.94}, "below_conduction_band_in_HSE06_eV": 1.06}, {"transition": "(0/-1)", "above_valence_band_eV": {"HSE06": 5.17, "PBE0": 5.56, "r2SCAN": 4.58, "r2SCAN_in_the_large_cell": 4.55}, "below_conduction_band_in_HSE06_eV": 0.43}], "parts_alone": {"Hf_Al": {"stable_charges_in_HSE06": [1, 0, -1], "charge_transition_levels": [{"transition": "(+1/0)", "above_valence_band_eV": {"HSE06": 4.94, "PBE0": 5.32, "r2SCAN": 4.33, "r2SCAN_in_the_large_cell": 4.34}, "below_conduction_band_in_HSE06_eV": 0.66}, {"transition": "(0/-1)", "above_valence_band_eV": {"HSE06": 5.45, "PBE0": 5.83, "r2SCAN": 4.87, "r2SCAN_in_the_large_cell": 4.87}, "below_conduction_band_in_HSE06_eV": 0.15}]}, "Y_Al": {"stable_charges_in_HSE06": [1, 0], "charge_transition_levels": [{"transition": "(+1/0)", "above_valence_band_eV": {"HSE06": 0.12, "PBE0": 0.48, "r2SCAN": -0.23, "r2SCAN_in_the_large_cell": -0.25}, "below_conduction_band_in_HSE06_eV": 5.48}], "levels_at_or_just_beyond_an_edge_in_HSE06": [{"transition": "(0/-1)", "above_valence_band_eV": {"HSE06": 5.86, "PBE0": 6.24, "r2SCAN": 5.24, "r2SCAN_in_the_large_cell": 5.26}, "below_conduction_band_in_HSE06_eV": -0.26, "below_conduction_band_in_PBE0_eV": 0.08}]}}, "states": [{"method": "HSE06", "charge": 3, "stable_for_fermi_levels_eV": null, "net_spin_μB": 0, "structure": "One Hf lies on a 4-fold site of Al, with 4 N at 2.01 to 2.04 Å. One Y lies 0.33 Å from a 4-fold site of Al, with 5 N at 2.14 to 2.69 Å. Those two atoms are 3.36 Å apart.", "energy_eV": {"HSE06": -18496.19}, "of_which_Kumagai_Oba_correction_eV": 2.574}, {"method": "HSE06", "charge": 2, "stable_for_fermi_levels_eV": null, "net_spin_μB": 1, "structure": "One Hf lies on a 4-fold site of Al, with 4 N at 2.01 to 2.03 Å. One Y lies on a 4-fold site of Al, with 5 N at 2.11 to 2.69 Å. Those two atoms are 3.33 Å apart. Its largest moments, in μB, are 0.67 on N.", "energy_eV": {"HSE06": -18497.41}, "of_which_Kumagai_Oba_correction_eV": 1.447}, {"method": "HSE06", "charge": 1, "stable_for_fermi_levels_eV": [0.0, 4.54], "net_spin_μB": 0, "structure": "One Hf lies on a 4-fold site of Al, with 5 N at 2.01 to 2.77 Å. One Y lies on a 4-fold site of Al, with 5 N at 2.15 to 3.03 Å. Those two atoms are 3.26 Å apart.", "energy_eV": {"HSE06": -18497.633}, "of_which_Kumagai_Oba_correction_eV": 0.543, "nearest_atoms": ["Hf 0.82 0.48 -1.33", "Y -0.82 -0.48 1.33", "N 0.99 0.57 0.67", "N 2.48 -0.55 -1.81", "N 0.77 2.44 -1.81", "N -0.92 -0.53 -1.70", "N -2.57 0.57 0.67", "N -0.79 -2.52 0.66", "N -0.79 -0.46 3.50"], "next_state_found": {"method": "HSE06", "higher_by_eV": {"HSE06": 0.06}, "net_spin_μB": 0, "structure": "One Hf lies on a 4-fold site of Al, with 4 N at 2.00 to 2.03 Å. One Y lies on a 4-fold site of Al, with 5 N at 2.13 to 2.77 Å. Those two atoms are 3.28 Å apart."}}, {"method": "HSE06", "charge": 0, "stable_for_fermi_levels_eV": [4.54, 5.17], "net_spin_μB": 1, "structure": "One Hf lies on a 4-fold site of Al, with 4 N at 2.02 to 2.10 Å. One Y lies on a 4-fold site of Al, with 5 N at 2.16 to 2.99 Å. Those two atoms are 3.10 Å apart. Its largest moments, in μB, are 0.31 on Hf and 0.21 on Y.", "energy_eV": {"HSE06": -18493.098}, "of_which_Kumagai_Oba_correction_eV": 0, "nearest_atoms": ["Hf -0.76 -1.35 0.01", "Y 0.76 1.35 -0.01", "N -1.11 0.49 -0.75", "N 0.87 -2.36 -0.67", "N -0.85 -1.35 2.07", "N -2.53 -2.30 -0.60", "N 2.54 0.35 -0.69", "N 0.71 3.45 -0.65", "N 0.73 1.39 2.20"], "next_state_found": {"method": "HSE06", "higher_by_eV": {"HSE06": 0.08}, "net_spin_μB": 1, "structure": "One Y lies on a 4-fold site of Al, with 5 N at 2.16 to 3.01 Å. One Hf lies on a 4-fold site of Al, with 5 N at 2.01 to 2.81 Å. Those two atoms are 3.09 Å apart. Its largest moments, in μB, are 0.35 on Hf and 0.15 on Y."}}, {"method": "HSE06", "charge": -1, "stable_for_fermi_levels_eV": [5.17, 5.6], "net_spin_μB": 2, "structure": "One Y lies on a 4-fold site of Al, with 5 N at 2.18 to 2.97 Å. One Hf lies on a 4-fold site of Al, with 5 N at 2.08 to 2.85 Å. Those two atoms are 2.93 Å apart. Its largest moments, in μB, are 0.65 on Hf, 0.36 on Y, 0.12 on N and 0.11 on N.", "energy_eV": {"HSE06": -18487.928}, "of_which_Kumagai_Oba_correction_eV": -0.138, "nearest_atoms": ["Y -0.73 -0.43 1.19", "Hf 0.73 0.43 -1.19", "N 2.48 -0.56 -1.72", "N 0.76 2.45 -1.71", "N 1.15 0.68 0.87", "N -1.04 -0.60 -1.76", "N -2.62 0.58 0.76", "N -0.82 -2.58 0.76", "N -0.78 -0.45 3.49"], "next_state_found": {"method": "HSE06", "higher_by_eV": {"HSE06": 0.07}, "net_spin_μB": 2, "structure": "One Hf lies on a 4-fold site of Al, with 5 N at 2.06 to 2.89 Å. One Y lies on a 4-fold site of Al, with 5 N at 2.18 to 2.87 Å. Those two atoms are 2.90 Å apart. Its largest moments, in μB, are 0.69 on Hf, 0.41 on Y and 0.11 on N."}}, {"method": "HSE06", "charge": -2, "stable_for_fermi_levels_eV": null, "net_spin_μB": 1, "structure": "One Hf lies on a 4-fold site of Al, with 5 N at 2.04 to 2.88 Å. One Y lies on a 4-fold site of Al, with 5 N at 2.18 to 2.89 Å. Those two atoms are 2.91 Å apart. Its largest moments, in μB, are 0.36 on Hf and 0.21 on Y.", "energy_eV": {"HSE06": -18482.137}, "of_which_Kumagai_Oba_correction_eV": 0.112}, {"method": "HSE06", "charge": -3, "stable_for_fermi_levels_eV": null, "net_spin_μB": 2, "structure": "One Hf lies 0.30 Å from a 4-fold site of Al, with 5 N at 2.11 to 2.77 Å. One Y lies 0.37 Å from a 4-fold site of Al, with 5 N at 2.19 to 2.85 Å and 1 Al at 2.80 Å. Those two atoms are 2.88 Å apart. Its largest moments, in μB, are 0.61 on Hf, 0.23 on Y and 0.11 on N.", "energy_eV": {"HSE06": -18475.683}, "of_which_Kumagai_Oba_correction_eV": 0.74}], "search": {"charges_tried": [-3, -2, -1, 0, 1, 2, 3], "r2SCAN_relaxations_in_the_small_cell": 371, "r2SCAN_relaxations_in_the_main_cell": 48, "HSE06_relaxations": 21}, "host_crystal": {"lattice": "relaxed in r²SCAN", "primitive_cell_Å": ["3.1066 0.0000 0.0000", "-1.5533 2.6904 0.0000", "0.0000 0.0000 4.9785"], "atoms_Å": ["Al 0.0000 1.7936 0.0010", "Al 1.5533 0.8968 2.4902", "N 0.0000 1.7936 1.9008", "N 1.5533 0.8968 4.3900"], "static_permittivity_in_r2SCAN_xx_yy_zz": [7.7, 7.7, 9.1], "supercells": {"small": {"atoms": 72, "nearest_image_Å": 9.6}, "main": {"atoms": 160, "nearest_image_Å": 12.4, "matrix": [[-4, 0, 0], [1, -2, 2], [2, 5, 0]], "k_point": [0.188, 0.145, 0.25]}, "large": {"atoms": 320, "nearest_image_Å": 15.9}}}, "notes_on_the_results": {"notes_with_values_in_HSE06_unless_they_name_another_method": ["Hf_Al(-1) has another spin within 0.1 eV, so its spin is undecided."]}, "run_times": ["search of many r²SCAN relaxations, four at a time, in the small cell, 10 runs (72 atoms): 343 to 1,010 s each on 16 vCPUs (AMD EPYC).", "r²SCAN relaxation, in the main cell, 52 runs: 26 to 239 s each on 8 vCPUs (AMD EPYC).", "HSE06 band edges, in the primitive cell (4 atoms): 8 s on 32 vCPUs (AMD EPYC).", "r²SCAN band edges, in the primitive cell, 2 runs (4 atoms): 6 to 10 s each on 32 vCPUs (AMD EPYC).", "HSE06 relaxation, in the main cell, 22 runs: 5 to 12 s each on one H100.", "r²SCAN relaxation, in the large cell: 29 s on 32 vCPUs (AMD EPYC).", "r²SCAN relaxation, in the large cell, 4 runs: 5 to 8 s each on one H100.", "PBE0 relaxation, in the main cell, 5 runs: 4 to 7 s each on one H100.", "PBE0 band edges, in the primitive cell (4 atoms): 9 s on 32 vCPUs (AMD EPYC)."]}